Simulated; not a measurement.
{"formula": "BaGa2O4", "space_group": "Ama2", "property": "lattice thermal conductivity", "of": {"temperature_K": 600}, "method": {"name": "the phonons' Boltzmann equation with three-phonon, four-phonon and isotope scattering, and wave-like tunnelling between branches, on forces from r²SCAN", "program": "The DFT code, phono3py 4.13 and FourPhonon 1.3, with our own scripts for the force constants", "known_error": "In our tests near 300 K, some in PBEsol, crystals that were too anharmonic for this method or had imaginary modes came out at 0.3 to 4 times the measured value."}, "notes": ["The crystal is taken as perfectly ordered, and any mixing of its elements on one kind of site, as in a solid solution, would usually lower the conductivity, and greatly if their masses differ widely.", "An element's sites are numbered in the order in which the structure lists them.", "Wavevectors q are in the reciprocal axes of the conventional cell.", "The remaining notes are on the crystal's structure and ground state.", "The gap in r²SCAN is typically 20 to 30% too narrow, by our tests."], "caution": "Some of these results are doubtful; see the notes after them.", "structure": {"cell": {"a": 8.887, "b": 9.323, "c": 5.334}, "sites": [["Ba", "4b", 0.25, 0.0035, 0], ["Ga", "8c", 0.053, 0.3276, 0.0229], ["O", "4a", 0, 0, 0.6642], ["O", "4b", 0.25, 0.3007, 0.1188], ["O", "8c", 0.0398, 0.3248, 0.6795]], "relaxed_in": "r²SCAN", "starting_structure": "a calculated one from the Open Quantum Materials Database"}, "values": {"conductivity_W_per_m_K": null}, "ground_state": {"method": "r²SCAN", "program": "dft", "energy_above_hull_meV_per_atom": 11, "magnetic_order": "none"}, "notes_on_the_results": {"notes": ["The conductivity isn't settled, since at 600 K the calculated widths of its phonons are on average 14.8% of their frequencies, and we trust this perturbation theory only up to 8%. Without four-phonon scattering, whose calculated rates are unsure once they are so high, the mean width would be 9.0%. The fitted force constants give no imaginary phonon.", "The solution itself came to 0.93 W/(m K), as a mean over directions. That and the figures below may be far off, and count as no values. In our tests, crystals that were too anharmonic mostly came out at 0.4 to 0.9 times their measured conductivities, but CuI at 4 times. The force constants were fitted to the forces in 100 randomly displaced supercells, with Born charges found by perturbation theory with r²SCAN.", "By direction, the solution came to 1.08 W/(m K) along a, 0.94 along b and 0.77 along c.", "The heat capacity is 2.44 MJ/(m³ K). In displacements as large as classical thermal motion's, the cubic forces are 25% of the harmonic ones. The strongest bonds set that figure, which says little of a loosely held atom. Over all the modes, most of which carry little heat, the phonons' widths are on average 14.8% of their frequencies, and would be 9.0% without four-phonon scattering. Four-phonon collisions make 38% of the scattering of those that carry the heat.", "Half of the heat is carried by phonons below 68 cm⁻¹, and nine tenths below 478, in a spectrum that reaches 817 and whose widest gap runs from 568 to 669. Half is carried by free paths of over 0.73 nm, in modes that hold 3.1% of the heat capacity. Half is carried by phonons that are faster than 1.9 km/s, and half by those that live longer than 0.46 ps. These medians follow whichever modes still carry the heat, so more scattering can raise them.", "By frequency, in steps of 100 cm⁻¹ from zero, the shares of the heat are 59, 15, 12, 3, 3 and 4%, with 3% above 600. By branch, counted from the lowest at each wavevector, the first 6 carry 13, 22, 12, 5, 4 and 3%, and the other 36 together 42%.", "These are the 8 modes with the largest shares of the heat on this mesh of 450 wavevectors, each with its number of equivalent wavevectors, its frequency, speed and lifetime, and their joint share: branch 1 at q = (0, 1/5, 1/9), ×4, 24 cm⁻¹, 2.7 km/s, 5.7 ps, 3.3%; branch 2 at q = (1/5, 1/5, 1/9), ×8, 31 cm⁻¹, 2.5 km/s, 3.3 ps, 3.0%; branch 3 at q = (1/5, 0, 0), ×2, 36 cm⁻¹, 4.6 km/s, 2.5 ps, 2.6%; branch 3 at q = (0, 1/5, 1/9), ×4, 50 cm⁻¹, 4.6 km/s, 1.4 ps, 2.3%; branch 2 at q = (0, 1/5, 0), ×2, 21 cm⁻¹, 2.8 km/s, 6.3 ps, 2.3%; branch 3 at q = (0, 1/5, 0), ×2, 40 cm⁻¹, 5.5 km/s, 1.5 ps, 2.0%; branch 2 at q = (0, 1/5, 1/9), ×4, 27 cm⁻¹, 2.7 km/s, 3.4 ps, 1.9%; branch 3 at q = (0, 0, 1/9), ×2, 35 cm⁻¹, 4.9 km/s, 1.7 ps, 1.8%. The modes nearest Γ also stand for the longer waves that the mesh misses, so their shares, and those of the lowest frequencies, depend on the mesh. The four-phonon rates are sampled at random, so the lifetime and share of a mode that is scattered mostly that way can be far off.", "It would be 30% higher without four-phonon scattering, the same with one isotope of each element, and the same by relaxation times, which treat every collision as resisting the flow. Tunnelling between modes gives 64% of it, or 0.60 W/(m K), which is left out of the shares of the heat above. Our own correction for the longest sound waves, which phono3py's mesh samples poorly, gives 4% of the conductivity. In grains of 100 nm, whose walls scatter every phonon, it is 0.92 W/(m K), or 99% as much. That includes 0.60 W/(m K) of tunnelling, which was calculated again with the walls' scattering added to the modes' widths. Of the heat in those grains, tunnelling aside, half is carried below 71 cm⁻¹ and nine tenths below 483, and the lowest three branches carry 45%. With tunnelling, the conductivity within such a grain is 1.07 W/(m K) along a, 0.93 along b and 0.75 along c. Tunnelling isn't calculated again for the mean values without four-phonon scattering and with one isotope of each element, but is held at 0.60 W/(m K).", "By the fitted force constants, the lowest optical mode at Γ is 32 cm⁻¹, with 51% of its kinetic energy on O (38% on O3 and 13% on O1) and 39% on Ga; and the lowest mode of the waves that double the cell, at q = (1/2, 1/2, 1/2), is 35 cm⁻¹, with 38% of its kinetic energy on O (17% on O2 and 13% on O3), 35% on Ga and 27% on Ba. Under 40 cm⁻¹ the fit can be off by tens of cm⁻¹, and can hide a weak instability. A mode can be low because its atoms are heavy, so these shares needn't show which atom is held most loosely.", "At 600 K its phonons are strongly damped. Heat then also shifts their frequencies, which is left out, and can change the value by a third or more.", "A separate calculation of its harmonic spectrum, by frozen waves, found no imaginary mode at its own wavevectors.", "The remaining notes are on the crystal's structure and ground state.", "The crystal lies 11 meV per atom above another structure of this formula, one built by analogy with a form of BaFe₂O₄, in space group Cmc2_1."]}, "run_times": {"this_property": ["Drawing of randomly displaced supercells: 2 s on 4 vCPUs (Intel Xeon).", "r²SCAN single point, 80 runs: from 6 s (56 atoms, 6 k-points) to 18 s (70 atoms, 6 k-points) on 16 vCPUs (AMD EPYC), summing to 15 min.", "r²SCAN single point, 24 runs: from 16 s (42 atoms, 6 k-points) to 30 s (70 atoms, 3 k-points) on 4 vCPUs (AMD EPYC), summing to 8.9 min.", "r²SCAN DFPT permittivity and Born charges with their ground state (14 atoms, 48 k-points, further k-points of its own for the field's response): 17 s on 16 vCPUs (AMD EPYC).", "phono3py and FourPhonon, phonon Boltzmann transport with three-phonon scattering and randomly sampled four-phonon processes, after a fit of force constants to given forces (14 atoms, 450 three-phonon q-points): 3.1 min on 16 vCPUs (AMD EPYC).", "Together these used 5.5 vCPU-hours."]}}